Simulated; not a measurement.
{"formula": "ZnInSbF6", "space_group": "P3", "property": "Mössbauer parameters", "of": {"nucleus": "121Sb"}, "method": {"name": "r²SCAN+rVV10", "program": "dft", "known_error": "In our tests its isomer shifts missed 16 measured ones by 0.5 mm/s on average, and its quadrupole couplings missed 83 measured ones of various elements, three of them Sb's, by 10% in the median."}, "notes": ["The parameters are for atoms at rest. Velocities are for the γ ray of 37.13 keV. The coupling is eQVzz, for the ground level's tabulated quadrupole moment Q of −543 mb (Stone, IAEA, INDC(NDS)-0833, 2021).", "The isomer shift is against InSb, from the density at the nucleus by a straight line that is fitted to the measured shifts of 16 sites. In our tests that line put InSb itself at +0.47 mm/s, and not at zero. How well it ranks similar crystals hasn't been tested.", "Spin–orbit coupling is left out, which can move the gradients at and beside In and Sb. In our tests it moved some heavy elements' by next to nothing, and Bi's in Bi₂Se₃ by over half.", "The remaining notes are on the crystal's structure and ground state.", "The gap of a halide in r²SCAN+rVV10 is typically 25 to 35% too narrow, by our tests.", "With spin–orbit coupling a gap in r²SCAN+rVV10 is usually too narrow, so it needn't be nearer the real one than the gap without."], "structure": {"cell": {"a": 5.741, "c": 5.088}, "sites": [["Zn", "1a", 0, 0, 0], ["In", "1b", "1/3", "2/3", 0.5223], ["Sb", "1c", "2/3", "1/3", 0.0542], ["F", "3d", 0.0691, 0.3302, 0.19], ["F", "3d", 0.3623, 0.2348, 0.794]], "relaxed_in": "r²SCAN+rVV10", "starting_structure": "a calculated one from the Alexandria database"}, "values": {"sites": {"Sb": {"isomer_shift_mm_per_s": -8.11, "quadrupole_coupling_mm_per_s": 11.04, "Vzz_1e21_V_per_m2": -25.2, "asymmetry": 0, "Vzz_axis": "along c"}}}, "ground_state": {"method": "r²SCAN+rVV10", "program": "dft", "energy_above_hull_meV_per_atom": 199, "magnetic_order": "none"}, "notes_on_the_results": {"notes": ["By Löwdin's projections, Sb's valence shell holds 1.80 s and 1.48 p electrons, of which the p orbital along the axis of Vzz holds 0.60 electrons, and the two across it 0.44 each on average. These counts move charge from anions to cations, so they compare only between sites with like neighbours, and to about 0.03 electron. In our tests an imbalance of under 0.2 electron followed the gradient poorly. In a few test crystals an s electron was worth about −19 mm/s of shift, and a p electron +1."]}, "run_times": {"this_property": ["r²SCAN+rVV10 single point with electric field gradients (9 atoms, 324 k-points): 24 s on 4 vCPUs (AMD EPYC).", "r²SCAN+rVV10 single point (9 atoms, 324 k-points): 18 s on 4 vCPUs (AMD EPYC).", "Together these used 2.8 vCPU-minutes."]}}